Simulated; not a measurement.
{"formula": "Cs2NaFeF6", "space_group": "R-3m", "property": "magnetocrystalline anisotropy and orbital moments", "method": {"name": "r²SCAN with spin–orbit coupling, in the projected form, by second variation", "program": "dft", "known_error": "On insulators with first-row d³ or high-spin d⁵ ions in our tests, it missed the measured anisotropy by up to 0.35 meV per magnetic atom. On eight of those in the DFT code, second variation missed by up to 0.13 meV, which was half of that crystal's measured value, and gave the wrong sign for one with a tiny anisotropy. r²SCAN has no unique form for spins that can tilt. On 60 random magnets with small cells, in the DFT code but with older PAW data and coarser k-meshes, the spin–orbit part in its multicollinear form, which we trust less, differed from the projected form's by a median of 21%, and had the other sign for 6. In the projected form, second variation came within 10% of self-consistent runs for 56 of the 58 of those that had both."}, "notes": ["These values belong to the calculated collinear order, which may well not be the real one, and another order would have others.", "In the calculated order, spins are opposed in all of the Fe1–Fe2 pairs at 6.23 Å and in none of the Fe1–Fe1 pairs at 6.26 Å. An element's sites are numbered as they come in the structure. The real crystal's pattern can be another.", "The anisotropy is for 0 K, and includes the dipolar energy. We haven't tested the orbital moments against measurements.", "The remaining notes are on the crystal's structure and ground state.", "In our tests on five chlorides and bromides, the gap in r²SCAN with a U was up to 1.5 eV too narrow. We have tested no fluoride, whose gap may be several eV too narrow.", "r²SCAN+U can choose the wrong magnetic order, or give one to a crystal that really has none."], "caution": "Some of these results are doubtful; see the notes after them.", "values": {"anisotropy_constant_MJ_per_m3": -0.045, "anisotropy_energy_meV_per_magnetic_atom": -0.048, "easy_plane_at_right_angles_to": "c", "direction_is_clear_of_the_known_error": false, "orbital_moments_μB": {"spins along c": {"Fe1": 0.012, "Fe2": 0.012}, "spins along a": {"Fe1": 0.012, "Fe2": 0.012}}}, "structure": {"cell": {"a": 6.259, "c": 30.426}, "sites": [["Cs", "6c", 0, 0, 0.1277], ["Cs", "6c", 0, 0, 0.2823], ["Na", "6c", 0, 0, 0.4034], ["Fe", "3a", 0, 0, 0], ["Fe", "3b", 0, 0, 0.5], ["F", "18h", 0.1433, 0.8567, 0.4614], ["F", "18h", 0.1483, 0.8517, 0.0365]], "relaxed_in": "r²SCAN+U (U = 2.5 eV on Fe)", "starting_structure": "a measured one from the Crystallography Open Database"}, "ground_state": {"method": "r²SCAN+U", "program": "dft", "energy_above_hull_meV_per_atom": 0, "magnetic_order": "ferrimagnetic", "kind_of_order_is_decided_in_this_method": false}, "notes_on_the_results": {"notes": ["Spin–orbit coupling is added to the collinear state by second variation. In r²SCAN the spin moments within atomic spheres are Fe1 4.05, Fe2 −4.02, F1 −0.11, F2 0.10 μB. This calculation leaves out the U, so its moments and gap differ from the ground state's. Without spin–orbit coupling, and on a rough k-mesh, the gap is about 2.8 eV.", "The spins come out lying in the plane at right angles to c. Along c they cost 0.048 meV per magnetic atom more, so K = −0.045 MJ/m³. K is less than semilocal functionals usually miss by in an insulator, so which direction is easier isn't settled.", "In meV per magnetic atom, the energy along a less that along c is made of −0.008 from spin–orbit coupling in second variation and −0.040 from the dipolar fields between the atoms (without a sample's shape). Half the change in each element's spin–orbit energy is Cs −0.004, Na +0.000, Fe −0.002, F −0.002. That splits what two elements cause together equally between them, and would add up to the first part if second order were exact.", "Orbital moments are means over a site's atoms, projected on orthogonalised (Löwdin) atomic orbitals, in second variation, and positive where parallel to the atom's spin.", "The dipolar part is summed over the spin density of the run without spin–orbit coupling. It leaves out each atom's field on itself, taking an atom to be all the points that lie nearest to it. With touching spheres as the atoms, it would be −0.042 meV per magnetic atom, in place of −0.040.", "In its projected form, r²SCAN sees the spin density only along the direction that is being tested, so a tilt of the spins away from that direction has no exchange field.", "The finest k-mesh has 256 points, with a smearing of 0.05 eV. The directions are compared by their free energies at that smearing. The PAW data and the cutoff, of 627 eV, are the defaults of the DFT code.", "The remaining notes are on the crystal's structure and ground state.", "The magnetic order is undecided, since the lowest states are too close to rank with confidence. Its opposed Fe moments are equal, as in an antiferromagnet, and it counts as ferrimagnetic only because no symmetry relates their sites."]}, "run_times": {"this_property": ["r²SCAN single point (20 atoms, 32 k-points, spin-polarised): 33 s on 4 vCPUs (Intel Xeon).", "NumPy and SciPy, dipolar sum over the spin density: 36 s on 4 vCPUs (Intel Xeon).", "r²SCAN single point with force-theorem magnetic anisotropy, continued from the converged state, 2 runs (20 atoms, 32 k-points, spin-polarised): 2.0 min and 4.5 min (256-point k-mesh for the non-self-consistent bands) on 4 vCPUs (Intel Xeon).", "Together these used 31 vCPU-minutes."]}}